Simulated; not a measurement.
{"formula": "BaNi9P5", "space_group": "P6_3/mmc", "property": "surface energy and work function", "of": {"face": "(1 0 -1 0)", "termination": "half a plane of Ba, with 2 Ni at 0.40 Å beneath it as cut"}, "method": {"name": "r²SCAN on a slab", "program": "dft", "known_error": "In our r²SCAN tests, work functions were 0.2 eV too low on average and up to 0.7 (37 faces of 16 crystals), and five elements' mean surface energies within 21% of measurement; compounds' are untested."}, "notes": ["The slab has no spin, so any moment that Ni would take up at the face is left out.", "The surface stress is rough: in our test on one face of a metal, it went from 0.8 to 1.9 N/m with the mesh and the thickness.", "The cut leaves half of one plane on each side, and a face that ends in a whole plane can have very different values.", "The cut breaks 14.3 Ni–Ni (2.46 to 2.51 Å), 11.4 Ni–P (2.14 to 2.32 Å) and 8.6 Ba–P (3.34 Å) bonds per nm², for the two new faces together.", "The slab is bare and stoichiometric. A learned potential (PET-OMat) chose its cut and starting positions, from which r²SCAN relaxed it. A reconstruction may have been missed, and no other thickness was tried."], "structure": {"cell": {"a": 6.469, "c": 10.806}, "sites": [["Ba", "2a", 0, 0, 0], ["Ni", "6h", 0.2033, 0.4066, 0.25], ["Ni", "12k", 0.4643, 0.9286, 0.6077], ["P", "4f", "1/3", "2/3", 0.0609], ["P", "6h", 0.8245, 0.649, 0.25]], "relaxed_in": "r²SCAN", "starting_structure": "a calculated one from the Materials Project", "slab": {"atoms": 60, "thickness_A": 11.2, "surface_cell": {"a": 6.47, "b": 10.81, "gamma": 90.0}}}, "values": {"surface_energy_J_per_m2": 1.64, "work_function_eV": 3.13, "tensile_surface_stress_averaged_over_directions_N_per_m": 1.7, "outer_atoms_move_out_from_slab_middle_A": {"Ba": -0.12}}, "ground_state": {"method": "r²SCAN", "program": "dft", "energy_above_hull_meV_per_atom": 0, "magnetic_order": "none"}, "notes_on_the_results": {"notes": ["Another cut of this face gives 1.58 J/m², as the mean of its two sides.", "Another cut of this face gives 1.64 J/m², as the mean of its two sides."]}, "run_times": {"this_property": ["The learned potential PET-OMat, first guess at the structure, which DFT may not use (30 atoms): 8 s on 4 vCPUs (AMD EPYC).", "The learned potential PET-OMat, screening and relaxations of candidate slabs, 4 runs: from 65 s (at most 112 atoms, 1 face) to 3.6 min (at most 152 atoms, 8 faces) on 16 vCPUs (Intel Xeon), summing to 7.8 min.", "r²SCAN relaxation in a fixed cell, 7 runs (cell with vacuum): from 32 s (30 atoms, 36 k-points, 4 steps) to 6.9 min (90 atoms, 18 k-points, 5 steps) on 16 vCPUs (Intel Xeon), summing to 22 min.", "r²SCAN single point, 11 runs: from 33 s (30 atoms, 486 k-points) to 14 min (90 atoms, 45 k-points, cell with vacuum) on 16 vCPUs (Intel Xeon), summing to 43 min.", "Together these used 20 vCPU-hours.", "These runs were for 7 cuts of its faces together."]}}